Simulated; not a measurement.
{"material": "amorphous SiO₂/largely crystalline HfO₂ with an oxide layer of 75% Li and 25% V", "family": "dipole layers between amorphous silica and largely crystalline hafnia", "design": {"dopant": "V", "codopant": "Li", "share": 75}, "added_cations_1e14_per_cm2": {"Li": 5.44, "V": 1.81}, "method": "Learned potentials made this structure. NEP89 quenched the two films, and PET-MAD relaxed them, and then, with every mass set to 25 u, melted the middle of the stack at 5000 K, held it at 3200 K for 4.5 ps, cooled it to 1400 K in 9 ps and then to 100 K, and relaxed it. r²SCAN at 500 eV (PAW, Γ point, dipole correction) then relaxed it for up to 12 steps, towards 0.12 eV/Å. Atoms tagged 0 stayed where the potentials put them, and those tagged 2 moved as one body. The undoped stacks' and crystalline oxides' values were calculated beforehand in the DFT code, with the same PAW files. A threshold shift is the vacuum step of a blank, which is the same stack with a layer of HfO₂, less this stack's.", "check_against_measurements": "This method missed its check: for six elements, differences between mean shifts were 0.32 V off, where 0.25 was allowed and predicting no change gives 0.44. That supports a large change's direction, and not its size. The other quantities are unchecked. No measured shift was compared for Li. No measured shift was compared for V.", "limits": "There is no silicon channel, gate metal or fixed charge, and the layer was put at the interface by hand. The potentials have no explicit long-range electrostatics. PET-MAD's energies favour large dipoles more than r²SCAN's do, so it probably exaggerates differences between layers. The slab's free faces can set its gap. The melt's height is fixed by an assumed volume for each oxide, which the added thickness mostly repeats.", "note": "This is one small glass. Its step scatters from glass to glass by 0.6 to 1.2 V, depending on the layer, so only the mean of many is a prediction. A state's shares are as the DFT code divides it among the atoms, and another division would give other shares.", "zero_of_the_shifts": "The blank only adds HfO₂ to HfO₂, which should shift nothing, yet its vacuum step lies 0.26 ± 0.05 V from that of the stack with no layer, for an unknown cause. So the zero of these shifts is unsure by about that much, and those from the blank were mostly more negative than the measured ones.", "threshold_shift_of_all_cells_V": {"mean": -0.813, "standard_error": 0.087, "cells": 126, "mean_from_the_stack_with_no_layer": -0.547}, "r2SCAN": {"vacuum_step_hafnia_less_silica_eV": -0.717, "slab_gap_eV": 2.478, "highest_filled_state_shares": {"Si": 0.05, "O": 0.93, "Hf": 0.0, "V": 0.0, "Li": 0.02}, "lowest_empty_state_shares": {"Si": 0.0, "O": 0.27, "Hf": 0.02, "V": 0.7, "Li": 0.01}, "threshold_shift_V": -1.116, "largest_force_left_eV_per_angstrom": 0.091, "dopants": {"Li": {"effective_coordination_number": 2.88, "oxygen_bond_angstrom": 1.913, "share_of_its_oxygens_on_Si": 0.5, "share_of_its_oxygens_on_Hf": 0.56}, "V": {"effective_coordination_number": 3.82, "oxygen_bond_angstrom": 1.719, "share_of_its_oxygens_on_Si": 0.12, "share_of_its_oxygens_on_Hf": 0.62}}, "Si_O_Si_bridges": 44, "oxygens_on_one_Si": 8, "O_O_bonds": 0}, "structure_from_the_learned_potentials": {"cell_angstrom": [10.5, 10.5, 28.0], "elements": "Si O O O O Si O Si O O O O O O O O Si O O O O Si Si O Si Si Si Si O O O O O O O O O Si O O O Si Si O O O Si O Si Si Si Si O O Si O O O O O O O Si Si O O Si Si O Si O O Hf O O O Hf O O Hf O Hf Hf Hf O O O Hf Hf Hf O O O O O O O O O O O Hf O Hf Hf O O O Hf Hf O Hf O Hf O O O O O Hf Hf O O O O O Hf O O O O Hf Hf O Hf O O O O O O O Hf Hf V O O O V O O Li Li Li Li O Li O Li O", "tags": "1111100110011010000000000111011101111111110010011001101101101011000000012121111111212112121212121221222211211111112122222122211122122111222212221111111111111111", "positions_angstrom": [[2.615, 9.737, 11.014], [4.102, 4.814, 13.736], [0.154, 7.537, 11.689], [2.593, 8.126, 11.142], [3.957, 10.462, 10.412], [8.188, 0.898, 6.896], [1.486, 5.811, 5.248], [2.556, 1.652, 12.757], [9.987, 3.809, 11.119], [5.612, 6.841, 7.244], [10.018, 4.666, 8.507], [5.366, 3.229, 9.031], [8.424, 4.184, 13.177], [2.063, 1.444, 7.868], [8.711, 8.804, 10.504], [3.98, 1.221, 5.919], [5.26, 0.381, 6.49], [0.76, 6.857, 7.563], [5.217, 0.581, 8.09], [10.128, 4.132, 6.0], [8.543, 2.496, 7.223], [6.962, 6.324, 8.043], [1.515, 7.2, 6.157], [6.756, 0.891, 6.084], [4.861, 9.972, 9.198], [1.563, 6.831, 11.261], [0.028, 2.293, 11.148], [7.444, 3.176, 13.996], [9.312, 0.175, 5.922], [3.861, 2.473, 12.332], [7.411, 3.756, 10.736], [2.057, 5.884, 12.469], [3.102, 7.544, 6.37], [1.55, 2.312, 11.669], [4.981, 4.638, 11.262], [2.467, 0.004, 12.44], [6.271, 9.474, 9.818], [9.572, 1.223, 13.891], [1.5, 10.21, 9.975], [0.013, 1.701, 9.589], [6.41, 5.686, 9.387], [4.715, 3.808, 12.6], [1.259, 4.335, 5.961], [4.125, 8.691, 8.505], [1.463, 5.946, 9.87], [7.865, 5.227, 7.177], [2.407, 1.551, 6.237], [8.594, 6.075, 11.245], [8.583, 4.482, 11.567], [0.943, 5.465, 8.384], [9.067, 4.085, 7.256], [7.744, 9.135, 9.231], [6.054, 3.233, 13.223], [0.387, 9.993, 7.787], [9.035, 7.606, 11.578], [5.325, 0.101, 16.638], [1.448, 0.438, 5.541], [4.933, 0.833, 14.149], [7.052, 3.547, 15.517], [7.754, 7.709, 8.475], [9.745, 1.434, 12.255], [8.077, 10.421, 8.242], [5.999, 4.245, 10.022], [2.513, 5.316, 13.942], [0.643, 8.482, 5.604], [5.111, 9.277, 6.165], [0.287, 9.986, 6.163], [4.492, 8.036, 7.048], [2.027, 2.975, 5.504], [0.948, 0.635, 8.788], [1.867, 4.512, 7.464], [7.946, 1.604, 14.008], [8.508, 9.792, 21.214], [7.341, 6.48, 15.259], [4.628, 9.786, 22.7], [6.382, 7.729, 17.671], [10.046, 0.948, 18.487], [0.726, 0.586, 16.752], [8.311, 1.037, 17.213], [2.363, 6.221, 17.125], [2.972, 9.689, 15.325], [4.74, 8.176, 18.665], [0.674, 1.031, 22.311], [2.021, 9.648, 17.306], [7.393, 1.044, 20.931], [8.807, 6.371, 19.076], [5.492, 7.978, 13.978], [5.925, 1.038, 22.325], [7.815, 6.291, 17.265], [3.266, 6.277, 21.22], [3.375, 9.839, 18.957], [1.819, 9.779, 22.738], [5.892, 2.523, 18.19], [4.628, 6.28, 22.702], [3.76, 6.264, 19.047], [1.82, 6.276, 22.739], [10.187, 2.347, 14.909], [7.073, 6.292, 22.752], [1.823, 2.777, 22.738], [0.923, 6.254, 18.759], [4.678, 4.536, 20.737], [0.676, 8.029, 22.316], [4.674, 1.034, 20.739], [0.675, 4.529, 22.314], [1.332, 2.678, 15.948], [8.797, 2.836, 19.091], [4.631, 2.788, 22.694], [5.937, 9.942, 18.913], [7.647, 3.027, 17.392], [10.21, 7.959, 18.642], [0.99, 8.009, 16.942], [4.58, 1.059, 18.523], [3.933, 4.864, 16.862], [10.404, 4.444, 18.568], [9.921, 1.043, 20.727], [3.548, 2.776, 19.146], [9.925, 8.037, 20.732], [4.678, 8.028, 20.742], [9.878, 9.792, 22.685], [5.924, 4.539, 22.327], [8.511, 6.292, 21.22], [3.544, 8.007, 17.112], [7.396, 8.04, 20.934], [7.074, 2.79, 22.747], [7.07, 9.79, 22.744], [8.69, 9.725, 19.063], [4.71, 4.368, 18.586], [6.564, 4.896, 17.986], [2.147, 1.029, 20.923], [9.879, 6.287, 22.693], [9.022, 4.596, 17.105], [8.509, 2.793, 21.216], [3.264, 9.78, 21.221], [0.721, 9.748, 18.902], [7.359, 9.659, 17.484], [1.217, 4.55, 16.912], [9.922, 4.54, 20.731], [2.151, 8.027, 20.93], [7.396, 4.546, 20.936], [2.147, 4.528, 20.925], [0.676, 2.6, 18.23], [9.881, 2.788, 22.687], [5.927, 8.036, 22.329], [3.264, 2.78, 21.216], [7.08, 7.895, 14.323], [2.533, 6.498, 15.05], [7.431, 9.288, 15.319], [1.742, 4.02, 14.427], [4.044, 0.536, 15.471], [2.332, 1.543, 14.367], [3.25, 1.523, 16.821], [3.974, 2.24, 8.873], [9.599, 8.997, 15.435], [3.801, 7.943, 15.055], [1.445, 10.165, 14.151], [10.062, 10.258, 14.231], [6.691, 0.298, 14.395], [8.243, 7.975, 12.962], [5.206, 4.661, 15.407], [8.875, 8.124, 17.086]]}, "structure_after_r2SCAN": {"cell_angstrom": [10.5, 10.5, 28.0], "elements": "Si O O O O Si O Si O O O O O O O O Si O O O O Si Si O Si Si Si Si O O O O O O O O O Si O O O Si Si O O O Si O Si Si Si Si O O Si O O O O O O O Si Si O O Si Si O Si O O Hf O O O Hf O O Hf O Hf Hf Hf O O O Hf Hf Hf O O O O O O O O O O O Hf O Hf Hf O O O Hf Hf O Hf O Hf O O O O O Hf Hf O O O O O Hf O O O O Hf Hf O Hf O O O O O O O Hf Hf V O O O V O O Li Li Li Li O Li O Li O", "tags": "1111100110011010000000000111011101111111110010011001101101101011000000012121111111212112121212121221222211211111112122222122211122122111222212221111111111111111", "positions_angstrom": [[2.613, 9.721, 10.985], [4.181, 4.757, 13.615], [0.189, 7.508, 11.641], [2.621, 8.115, 11.101], [3.945, 10.47, 10.394], [8.188, 0.898, 6.896], [1.486, 5.811, 5.248], [2.564, 1.635, 12.675], [10.017, 3.837, 11.068], [5.612, 6.841, 7.244], [10.018, 4.666, 8.507], [5.438, 3.256, 8.858], [8.38, 4.194, 13.066], [2.063, 1.444, 7.868], [8.724, 8.81, 10.495], [3.98, 1.221, 5.919], [5.26, 0.381, 6.49], [0.76, 6.857, 7.563], [5.217, 0.581, 8.09], [10.128, 4.132, 6.0], [8.543, 2.496, 7.223], [6.962, 6.324, 8.043], [1.515, 7.2, 6.157], [6.756, 0.891, 6.084], [4.861, 9.972, 9.198], [1.603, 6.816, 11.218], [-0.01, 2.302, 11.092], [7.415, 3.152, 13.861], [9.312, 0.175, 5.922], [3.833, 2.447, 12.154], [7.459, 3.74, 10.595], [2.122, 5.841, 12.377], [3.102, 7.544, 6.37], [1.483, 2.279, 11.673], [4.991, 4.571, 11.135], [2.442, -0.011, 12.398], [6.271, 9.474, 9.82], [9.56, 1.218, 13.771], [1.486, 10.201, 9.966], [0.004, 1.714, 9.541], [6.403, 5.714, 9.387], [4.738, 3.738, 12.467], [1.259, 4.335, 5.961], [4.125, 8.691, 8.505], [1.506, 5.931, 9.839], [7.865, 5.227, 7.177], [2.407, 1.551, 6.237], [8.608, 6.077, 11.13], [8.591, 4.488, 11.463], [0.943, 5.465, 8.384], [9.067, 4.085, 7.256], [7.746, 9.136, 9.228], [6.079, 3.083, 13.006], [0.387, 9.993, 7.787], [9.074, 7.581, 11.52], [5.318, 0.146, 16.411], [1.448, 0.438, 5.541], [4.908, 0.731, 13.886], [6.989, 3.579, 15.35], [7.754, 7.709, 8.475], [9.622, 1.444, 12.126], [8.077, 10.421, 8.242], [6.033, 4.226, 9.914], [2.598, 5.276, 13.838], [0.643, 8.482, 5.604], [5.111, 9.277, 6.165], [0.287, 9.986, 6.163], [4.492, 8.036, 7.048], [2.027, 2.975, 5.504], [0.948, 0.635, 8.788], [1.867, 4.512, 7.464], [7.946, 1.594, 13.962], [8.581, 9.798, 20.997], [7.061, 6.438, 15.116], [4.7, 9.792, 22.483], [6.469, 7.726, 17.544], [10.077, 0.935, 18.262], [0.726, 0.551, 16.549], [8.335, 1.04, 17.007], [2.438, 6.24, 16.984], [2.986, 9.659, 15.128], [4.806, 8.195, 18.464], [0.746, 1.037, 22.094], [2.081, 9.668, 17.135], [7.466, 1.05, 20.714], [8.882, 6.353, 18.843], [5.46, 8.011, 13.61], [5.998, 1.044, 22.108], [7.852, 6.285, 17.052], [3.338, 6.283, 21.003], [3.436, 9.84, 18.776], [1.891, 9.785, 22.522], [5.929, 2.53, 17.985], [4.7, 6.286, 22.485], [3.808, 6.272, 18.836], [1.893, 6.282, 22.522], [10.255, 2.332, 14.73], [7.146, 6.298, 22.536], [1.896, 2.783, 22.521], [0.979, 6.279, 18.588], [4.75, 4.542, 20.52], [0.749, 8.035, 22.099], [4.747, 1.04, 20.522], [0.748, 4.535, 22.098], [1.375, 2.669, 15.84], [8.843, 2.857, 18.874], [4.704, 2.794, 22.477], [5.993, 9.966, 18.668], [7.679, 3.034, 17.199], [10.262, 7.969, 18.414], [1.071, 8.012, 16.761], [4.609, 1.074, 18.306], [4.009, 4.875, 16.668], [10.426, 4.492, 18.348], [9.993, 1.049, 20.51], [3.59, 2.791, 18.931], [9.998, 8.043, 20.515], [4.751, 8.034, 20.525], [9.951, 9.798, 22.468], [5.997, 4.545, 22.11], [8.584, 6.298, 21.003], [3.628, 8.031, 16.907], [7.469, 8.046, 20.717], [7.146, 2.796, 22.53], [7.143, 9.796, 22.527], [8.752, 9.7, 18.825], [4.777, 4.364, 18.382], [6.644, 4.892, 17.829], [2.22, 1.035, 20.706], [9.952, 6.293, 22.476], [9.062, 4.605, 16.852], [8.582, 2.799, 20.999], [3.336, 9.786, 21.004], [0.778, 9.756, 18.711], [7.402, 9.663, 17.267], [1.281, 4.58, 16.761], [9.995, 4.546, 20.514], [2.224, 8.033, 20.713], [7.468, 4.552, 20.719], [2.22, 4.534, 20.708], [0.675, 2.608, 17.972], [9.954, 2.794, 22.47], [5.999, 8.042, 22.112], [3.336, 2.786, 21.0], [6.988, 7.854, 14.138], [2.624, 6.485, 14.903], [7.327, 9.244, 15.123], [1.814, 3.992, 14.314], [4.032, 0.523, 15.241], [2.427, 1.546, 14.293], [3.214, 1.437, 16.689], [4.063, 2.229, 8.845], [9.57, 8.876, 15.136], [3.83, 7.947, 14.84], [1.41, 10.168, 14.089], [10.045, 10.241, 14.057], [6.671, 0.252, 14.096], [8.324, 7.887, 12.941], [5.35, 4.873, 15.263], [8.93, 8.093, 16.819]]}, "run_times": ["melt and quench of 2 cells with the learned potential PET-MAD, 64 runs (160 atoms): 2,052 to 5,844 s each on 4 vCPUs (AMD EPYC, Intel Xeon).", "r²SCAN relaxation, 127 runs (160 atoms): 99 to 671 s each on 16 vCPUs (AMD EPYC, Intel Xeon).", "HSE06 single point, 4 runs (160 atoms): 463 to 882 s each on 16 vCPUs (AMD EPYC, Intel Xeon)."]}